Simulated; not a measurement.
{"formula": "Na4Y3CrS8", "space_group": "R-3m", "property": "electric field gradients and quadrupole couplings", "method": {"name": "r²SCAN", "program": "dft", "known_error": "In our tests on 74 crystals, none a known magnet or with a U, 83 quadrupole couplings lay typically 10% from the measured ones, but small ones can be far off, and in four salts with nearly degenerate d orbitals Fe's Mössbauer splittings were mostly 1.6 to 3 times too large."}, "notes": ["The gradients are for atoms at rest. Vzz is the tensor's principal value of largest size. A coupling is the size of eQVzz/h, for the isotope's tabulated quadrupole moment Q (Stone, IAEA, INDC(NDS)-0833, 2021). A site's number counts its element's sites in the structure's order.", "The gradients are those of the magnetic state, whose order, uneven filling of the orbitals or slight distortion can give a site a gradient or an asymmetry that the structure's symmetry forbids. Where it makes a site's atoms differ, the largest is given. An NQR line leaves out the hyperfine field of that order, which would split it.", "The remaining notes are on the crystal's structure and ground state.", "r²SCAN can choose the wrong magnetic order, or give one to a crystal that really has none."], "caution": "The crystal's structure or ground state is in some doubt; see the notes after the results.", "values": {"sites": {"Na1": {"Vzz_1e21_V_per_m2": -0.063, "asymmetry": 0.02, "Vzz_axis": "along c", "isotope": "23Na", "quadrupole_coupling_size_MHz": 0.159, "highest_NQR_line_MHz": 0.079}, "Na2": {"Vzz_1e21_V_per_m2": -0.34, "asymmetry": 0.54, "Vzz_axis": "at 42° to its shortest bond (to S)", "isotope": "23Na", "quadrupole_coupling_size_MHz": 0.855, "highest_NQR_line_MHz": 0.448}, "Y": {"Vzz_1e21_V_per_m2": 3.15, "asymmetry": 0.27}, "Cr": {"Vzz_1e21_V_per_m2": -0.6, "asymmetry": 0.0, "isotope": "53Cr", "quadrupole_coupling_size_MHz": 2.17, "highest_NQR_line_MHz": 1.08}, "S1": {"Vzz_1e21_V_per_m2": 0.8, "asymmetry": 0.0, "isotope": "33S", "quadrupole_coupling_size_MHz": 1.35, "highest_NQR_line_MHz": 0.674}, "S2": {"Vzz_1e21_V_per_m2": 6.9, "asymmetry": 0.07, "isotope": "33S", "quadrupole_coupling_size_MHz": 11.6, "highest_NQR_line_MHz": 5.79}}}, "structure": {"cell": {"a": 7.757, "c": 19.83}, "sites": [["Na", "3a", 0, 0, 0], ["Na", "9e", 0.5, 0, 0], ["Y", "9d", 0.5, 0, 0.5], ["Cr", "3b", 0, 0, 0.5], ["S", "6c", 0, 0, 0.2438], ["S", "18h", 0.1553, 0.8447, 0.573]], "relaxed_in": "r²SCAN", "starting_structure": "a calculated one from the Alexandria database"}, "ground_state": {"method": "r²SCAN", "program": "dft", "energy_above_hull_meV_per_atom": 49, "magnetic_order": "antiferromagnetic"}, "notes_on_the_results": {"notes": ["The remaining notes are on the crystal's structure and ground state.", "Without a U, the gap in r²SCAN of a compound with moments on an open d shell can be several times too narrow."]}, "run_times": {"this_property": ["r²SCAN single point with electric field gradients (32 atoms, 64 k-points, spin-polarised): 76 s on 16 vCPUs (Intel Xeon)."]}}